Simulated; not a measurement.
{"formula": "GaN", "space_group": "P6_3mc", "property": "point defect", "of": {"defect": "S on N's site"}, "method": {"name": "HSE06 supercell at one k-point, with the atoms relaxed from where r²SCAN left them after a search in PBEsol, and corrected for its size, with r²SCAN's changes of energy in a larger supercell of 140 atoms", "program": "VASP 6.6.1, with our DFT code for the band gap and the permittivities, and pydefect 0.10.1 for the correction", "known_error": "Twenty donors' levels were 0.13 eV from measured ones on average, but the eight deeper than 0.1 eV were 0.3 off and the worst 1.2; those tests had no larger supercell and no relaxation in the hybrid."}, "notes": ["Charges from +1 to −1 were calculated, in a supercell of 72 atoms whose images lie 9.5 Å apart. There, at one mean-value k-point, away from Γ, VASP relaxed eight defect structures with PBEsol, and then, with r²SCAN, the best at each charge that the defect held. A relaxation stops, often at its first step in the second functional, once it is predicted to gain under 4 meV more in the first or 8 meV in the second, and that gain is counted. One that runs out of steps may have up to 50 meV left. The size correction (after Kumagai and Oba) uses a static permittivity of 9.6 to 10.6 by axis.", "A DX centre isn't ruled out, since the search has missed that deep state of charge −1 in other such donors. Only the nearest neighbours are listed, so longer bonds may be left out.", "The remaining notes are on the crystal's structure and ground state.", "The gap in r²SCAN is typically 20 to 30% too narrow, by our tests."], "caution": "Some of these results are doubtful; see the notes after them.", "structure": {"cell": {"a": 3.183, "c": 5.183}, "sites": [["Ga", "2b", "1/3", "2/3", 0], ["N", "2b", "1/3", "2/3", 0.3768]], "relaxed_in": "r²SCAN", "starting_structure": "a calculated one from the Materials Project"}, "values": {"host_band_gap_eV": 3.2, "stable_charges": [1, 0], "further_charges_may_be_stable": true, "transition_levels": [{"charges": "+1/0", "above_valence_band_eV": 3.17, "below_conduction_band_eV": 0.03, "kind": "shallow donor"}]}, "measured": ["Measured on GaN (P63mc): defect level below the conduction band 48 meV, or 0.048 eV (for S, donor, S-implanted and annealed, uncertainty 10 meV, temperature-dependent Hall).", "Measured on GaN (P63mc): defect level below the conduction band 59 meV (for S, donor, S on N site, near sulfide-treated surface).", "Measured on GaN (P63mc): defect level below the conduction band 48 meV (for S, donor, S-implanted and annealed, uncertainty 10 meV, temperature-dependent Hall).", "Measured on GaN (P63mc): defect level below the conduction band 48 meV (for S, donor, ion-implanted)."], "ground_state": {"method": "r²SCAN", "program": "our DFT code", "energy_above_hull_meV_per_atom": 0, "magnetic_order": "none"}, "notes_on_the_results": {"notes": ["VASP then relaxed the perfect cell and two of the defect's structures in HSE06, on the same lattice. The perfect cell's atoms hardly moved. The valence-band top is the perfect cell's highest level, moved by r²SCAN's step from its k-point to the true top, and the gap of 3.2 eV is HSE06's by our DFT code.", "With r²SCAN, VASP also relaxed the states that are stable or nearly so in a larger supercell, of 140 atoms whose images lie 12.2 Å apart, and corrected them likewise. That changed their energies by −0.16 eV at +1. HSE06 wasn't run in that cell, and its energies at those charges are given the same changes.", "As the Fermi level rises through the gap, the defect's charge goes from +1 to 0. (+1/0) is shallow: no deeper state of its electron was found, and a hydrogen-like model with a calculated band mass of 0.19 free-electron masses binds it by roughly 0.027 eV. No negative state was found to be stable in the gap.", "Counting from the valence-band top, the study from r²SCAN's energies, in the same gap, has (+1/0) shallow, about 0.027 eV from the conduction-band bottom by a hydrogen-like model.", "At a charge of +1, it has 4 Ga at 2.24 to 2.27 Å, where N had 4 Ga at 1.95 Å.", "In HSE06 some of the charge is in a band at a charge of 0, so that state is left out.", "The defect's own relaxation in HSE06 gained 0.00 eV at +1.", "These further numbers aren't settled. A state at a charge of 0 isn't counted, since some of the charge is in a band. If it is counted, then by HSE06's own states, at +1 and 0, (+1/0) lies 0.92 eV inside the conduction band. The energy of so spread an electron depends on the cell. At its one k-point, the perfect crystal's lowest empty level lies 1.11 eV above the conduction-band bottom, and the electron gains up to 0.16 eV by exchange with itself.", "A shallow level's depth isn't the hybrid's own, since the model takes its mass and permittivity from the study in r²SCAN. HSE06 often makes so wide a gap too narrow, by a few tenths of an eV or, in the widest, by over 2 eV, so levels may lie further from one edge or both than is given, and one just inside the true gap may be missed."]}, "run_times": {"this_property": ["Our DFT code, r²SCAN single point (4 atoms, 245 k-points): 5 s on 4 vCPUs (AMD EPYC).", "Our DFT code, HSE06 single point (4 atoms, 245 k-points): 9 s on 16 vCPUs (AMD EPYC).", "Our DFT code, r²SCAN single point with band energies (4 atoms, 486 k-points, bands at 4 k-points): 3 s on 4 vCPUs (AMD EPYC).", "Our DFT code, r²SCAN DFPT Γ-point phonons, permittivity and Born charges with their ground state (4 atoms, 486 k-points, 486-point k-mesh for the density and further k-points of its own for the field's response): 17 s on 4 vCPUs (AMD EPYC).", "pydefect, finite-size charge corrections, 9 runs: 2 s each on 4 vCPUs (AMD EPYC), summing to 18 s.", "Its runs, timed or not, include those on the perfect crystal, and the semilocal search for the defect's structures."]}}